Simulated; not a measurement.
{"formula": "Gd2Zr2O7", "space_group": "P2_1/c", "property": "magnetic ground state among collinear orders", "method": {"name": "r²SCAN", "program": "dft", "known_error": "On compounds whose moments are Gd's in our tests, it told rightly whether a magnet has a net moment or is an antiferromagnet in 74 of 88, and gave a net moment to 14 of the 68 antiferromagnets. Its competing phases and elements may have used any of our builds. Put on one zero, their energies agreed within 0.13 meV per atom in nine of ten, but about one magnetic run in fifty ended in another state."}, "notes": ["The moments are spins alone, and a site's is that within a sphere whose radius is about 0.4 of its atom's shortest bond.", "A label such as Gd1 counts that element's sites, in the structure's order.", "The gap in r²SCAN is typically 20 to 30% too narrow, by our tests."], "caution": "Some of these results are doubtful; see the notes after them.", "values": {"magnetic_order": "ferrimagnetic", "kind_of_order_is_decided_in_this_method": false, "net_moment_μB_per_formula_unit": 0.0, "site_moments_μB": {"Gd1": 6.86, "Gd2": -6.85}, "list_of_orders": [{"order": "spins opposed in all of the Gd1–Gd2 pairs at 3.50 Å, all at 3.62 Å and all of the Gd2–Gd2 pairs at 6.08 Å", "energy_meV_per_magnetic_atom": -2.3}, {"order": "the ground state's order (spins opposed in all of the Gd1–Gd2 pairs at 3.50 Å, all at 3.62 Å and none of the Gd2–Gd2 pairs at 6.08 Å)", "energy_meV_per_magnetic_atom": -2.3}, {"order": "spins opposed in all of the Gd1–Gd2 pairs at 3.50 Å, half at 3.62 Å and none of the Gd2–Gd2 pairs at 6.08 Å", "energy_meV_per_magnetic_atom": -2.0}, {"order": "parallel spins", "energy_meV_per_magnetic_atom": 0}]}, "structure": {"cell": {"a": 7.233, "b": 6.78, "c": 12.784, "beta": 105.23}, "sites": [["Gd", "4e", 0.0299, 0.0926, 0.3591], ["Gd", "4e", 0.1795, 0.1379, 0.1111], ["Zr", "4e", 0.3071, 0.5889, 0.3884], ["Zr", "4e", 0.4414, 0.6083, 0.1066], ["O", "4e", 0.0655, 0.7366, 0.8287], ["O", "4e", 0.0873, 0.0853, 0.9212], ["O", "4e", 0.1812, 0.052, 0.5425], ["O", "4e", 0.2975, 0.1403, 0.2951], ["O", "4e", 0.3106, 0.596, 0.232], ["O", "4e", 0.4088, 0.5797, 0.5759], ["O", "4e", 0.453, 0.6592, 0.9394]], "relaxed_in": "r²SCAN", "starting_structure": "a calculated one from the Alexandria database"}, "ground_state": {"method": "r²SCAN", "program": "dft", "energy_above_hull_meV_per_atom": 98}, "notes_on_the_results": {"notes": ["By their coarse meshes of k-points, the list's energies can be several meV off.", "Another structure of this formula, one from the Materials Project in space group Fd-3m, lies 79 meV per atom below the crystal.", "The magnetic order is undecided, since the lowest states are too close to rank with confidence. One of them has a net moment of 3.5 μB per formula unit, and the values are for another. Its opposed Gd moments are equal, as in an antiferromagnet, and it counts as ferrimagnetic only because no symmetry relates their sites. Spins are opposed in all of the Gd1–Gd2 pairs at 3.50 Å and in all at 3.62 Å.", "This is the lowest state found from 52 collinear starts. The list's distances and energies, per Gd, are from rougher runs with fewer k-points, on the structure relaxed from parallel spins. With the full k-points, and relaxed only where that promised a gain, this state lies 2.3 meV per Gd below parallel spins. Relaxing this order promised next to no gain, so its structure is the one to which the parallel start relaxed. The list leaves out further states, from −2.0 up."]}}